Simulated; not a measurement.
{"title": "Selective deposition: the packing of a layer of SiMe₃(NHSiMe₃) [hexamethyldisilazane] on bare Cu(111)", "series": [{"series": "Selective deposition: a layer of SiMe₃(NHSiMe₃) [hexamethyldisilazane] on each surface", "what_changes": "the surface"}, {"series": "Selective deposition: a layer of each inhibitor on bare Cu(111)", "what_changes": "the inhibitor"}], "layer": "a layer of Si₂C₆H₁₈N from SiMe₃(NHSiMe₃), held by C–Cu bonds", "equation": "SiMe₃(NHSiMe₃) → Si₂C₆H₁₈N* + ½ H₂", "notation": "A star marks what is bound to the surface.", "method": {"slab": "The slab was cut from the bulk crystal, with 4 atomic layers. The lowest 2 are held at the bulk's places. Its pattern was then repeated in a wider cell. For this record DFT relaxed all but the 54 held atoms of the slab's 108 (Cu₁₀₈), in a periodic cell of 13.08 by 13.08 Å at 120° (1.48 nm²) that is 27.5 Å high.", "dft": "Plane-wave PAW DFT, with a cutoff of 510 eV (around which the plane waves fade out), a 2×2 mesh of k-points shifted from Γ by 0.5 and 0.5 of a step, Gaussian smearing of 0.2 eV and a dipole correction. Each gas is one molecule in a box, at the same cutoff. Structures were converged on r²SCAN+rVV10's own forces, nearly always to 0.04 eV/Å, and to 0.1 unless a doubt says otherwise, by our optimiser, in which a learned potential only chooses the next point. Each energy is then a single point with a search for lower electronic states, magnetic ones included. The values in optB88-vdW, rev-vdW-DF2 and RPBE are such single points on r²SCAN+rVV10's structures, and not those methods' own minima or saddles. RPBE has no dispersion term, so can put a state that dispersion binds, as it does a large adsorbed molecule, far too high.", "form": "Its form is the product of a first reaction on the clean face: scission of one of its C–H bonds. The hydrogen that it leaves on the face is taken to go as H₂, with no barrier calculated. The fragment may well go on to lose more, which this layer leaves out.", "search": "Molecules were added one at a time, from 501 starts in all, which the potential PET-MAD (PET-MAD-S 1.6, learned from r²SCAN without spin), with D3(BJ) added, relaxed and ranked. The molecules could change their sites, and evenly spaced starts were tried too. The best were also annealed from 450 K with a second learned potential. At each listed coverage DFT took a few steps from the best few of each search, and relaxed the lowest. A lower packing may exist."}, "known_errors": ["This method's transition states missed our check against measurements: r²SCAN+rVV10 put 18 of 19, mostly of small molecules on silicon and metals, lower against the gas than experiments do, and was off by 0.38 eV on average (76% of their mean size, or 3.7 decades in a rate at 250 °C), and rev-vdW-DF2 by 0.30 eV (59%). A second check judged r²SCAN+rVV10's mean errors by pass marks that we fixed beforehand. Its measurements are mostly of small molecules, and its desorptions mostly of weakly bound ones, near 200 K. The 55 free-energy barriers to desorption from metals were 22% off, mostly too high, which passes, but is no better than guessing one value for all (rev-vdW-DF2 was 30% off, mostly too low, and misses). Without Au and Ag r²SCAN+rVV10's error is 32%, which would miss. The 31 on bare oxides and graphite were 18% off, which passes (rev-vdW-DF2 was 29% off, and misses). The 20 prefactors of desorption were 1.5 decades off, mostly too high, which only just passes, but is no better than guessing one value for all. The 16 free-energy barriers to a first reaction on metals were 26% off, mostly too low, which misses (rev-vdW-DF2 was 26% off, mostly too low, and misses). The 14 free-energy barriers to a layer's decomposition on metals were 51% off, mostly too high, which misses, and is no better than guessing one value for all (rev-vdW-DF2 was 50% off, and misses). The worst was four times too high, in a perfect layer that left its fragments no free site, and 3 more layers gave no value. The 10 chances that a precursor reacts at a collision were 4.2 decades off, too high in 8, which misses, and is no better than guessing one value for all (rev-vdW-DF2 was 4.0 decades off, too high in 8, and misses). About half of those references are our estimates from the dose that saturates a face, whereas the calculation is for its best site. The 12 chances that H₂ or CH₄ reacts at a collision with a metal were 1.6 decades off, too high in 12, which passes (rev-vdW-DF2 was 1.0 decades off, too high in 10, and passes). The 43 full layers' densities were 27% off, which misses. On metals the outcome was right for 42 of 43 molecules that react on heating, and 18 of 27 that leave whole, which misses. Another 5 of its slowest cases hadn't ended. No rate was checked for a precursor of Mo, Ru or Hf, on a native oxide, or for any precursor on a layer.", "Of 30 random early layers that were searched again, twice as hard and from another seed, 28 (nine on conductors) were compared in r²SCAN+rVV10, as the other two had since been given another form. The full layer's count changed in 10 (36%), by one molecule in seven and by two in three, so its density is rough. At the same coverage the mean energy of adding moved by 0.05 eV on average (4% of its mean size), either way. The first molecule's moved by over 0.1 eV in five, and by 0.69 eV (32%) at most.", "Every molecule takes one form, that of the first on the clean face, and counts only if it lies about as close to the face as that. Later reactions, such as further bonds to the face or cross-links, are left out, as are the barriers to adding each molecule. The cell holds a whole number of molecules, so the density comes in steps of 0.67 per nm². A real layer has disorder and gaps that so small a cell can't show.", "Energies are electronic ones, extrapolated to no smearing, with no zero-point, thermal or entropy terms and no spin–orbit coupling. They hold for this slab and coverage, and the slab's size wasn't varied for this case.", "These are calculated steps on ideal slabs, and no forecast of whether or where a film grows, even where the methods agree. A rule that we built on such steps called 22 of 50 published cases of selective deposition rightly (44%), where always saying “no selectivity” gets 25."], "coverages": {"about": "An energy of adding is the equation's, for each molecule that was added since the row before, and is negative where that is favourable. Heights are those of each molecule's top atom above the clean face's four highest heavy atoms. The hidden share and the widest opening (a circle's diameter) are of the molecules' van der Waals spheres, seen from straight above. The spacing is the mean distance to the nearest molecule's foot. Charges are Bader's, for each molecule's largest fragment. All but the energies are r²SCAN+rVV10's.", "in_order": [{"molecules": 0, "per_nm2": 0.0, "dipole_e_Å": 0.01, "work_function_eV": 4.95}, {"molecules": 1, "per_nm2": 0.7, "energy_of_adding_eV": {"r²SCAN+rVV10": -0.26, "rev-vdW-DF2": 0.14, "optB88-vdW": 0.06, "RPBE": 1.96}, "bonds_to_the_face": {"C–Cu": {"for_each_molecule": 2.0, "mean_Å": 2.16}}, "heights_Å": [5.9], "spacing_Å": 13.1, "hidden_share": 0.35, "widest_opening_Å": 6.6, "charge_e": -0.32, "dipole_e_Å": 0.78, "work_function_eV": 4.0}, {"molecules": 2, "per_nm2": 1.3, "bonds_to_the_face": {"C–Cu": {"for_each_molecule": 3.0, "mean_Å": 2.21}}, "heights_Å": [6.3, 6.4], "spacing_Å": 4.0, "hidden_share": 0.68, "widest_opening_Å": 4.5, "charge_e": -0.39, "dipole_e_Å": 0.73, "work_function_eV": 4.06}, {"molecules": 3, "per_nm2": 2.0, "bonds_to_the_face": {"C–Cu": {"for_each_molecule": 3.0, "mean_Å": 2.22}}, "heights_Å": [6.2, 6.4, 7.6], "spacing_Å": 4.2, "hidden_share": 0.92, "widest_opening_Å": 1.2, "charge_e": -0.39, "dipole_e_Å": 0.91, "work_function_eV": 3.84}, {"molecules": 4, "per_nm2": 2.7, "is": "the full layer", "bonds_to_the_face": {"C–Cu": {"for_each_molecule": 2.8, "mean_Å": 2.22}}, "heights_Å": [7.7, 7.9, 8.2, 8.3], "spacing_Å": 5.5, "hidden_share": 0.99, "widest_opening_Å": 0.6, "charge_e": -0.38, "dipole_e_Å": 0.98, "work_function_eV": 3.74}, {"molecules": 5, "per_nm2": 3.4, "is": "one more than the full layer", "bonds_to_the_face": {"C–Cu": {"for_each_molecule": 1.8, "mean_Å": 2.17}}, "heights_Å": [7.9, 8.3, 8.3, 8.5, 8.7], "spacing_Å": 4.5, "hidden_share": 0.99, "widest_opening_Å": 0.6, "charge_e": -0.38, "dipole_e_Å": 0.97, "work_function_eV": 3.77}]}, "full_layer": {"criterion": "By our own criterion the layer is full once further molecules would each gain over 0.5 eV less than the first, on average. That is the least limit that we use.", "molecules": 4, "per_nm2": 2.7, "count_by_each_method_among_the_listed_coverages": {"r²SCAN+rVV10": 4, "rev-vdW-DF2": 4, "optB88-vdW": 4, "RPBE": 4}}, "values": [{"quantity": "the energy of adding the first molecule", "eV": {"r²SCAN+rVV10": -0.26, "rev-vdW-DF2": 0.14, "optB88-vdW": 0.06, "RPBE": 1.96}, "agreement": "The slab's 3 methods with dispersion disagree on the sign, and span 0.40 eV, or 154% of r²SCAN+rVV10's value. RPBE, without dispersion, has the opposite sign to r²SCAN+rVV10."}, {"quantity": "the mean energy of adding a molecule, up to the full layer", "eV": {"r²SCAN+rVV10": -0.14, "rev-vdW-DF2": 0.13, "optB88-vdW": -0.08, "RPBE": 1.87}, "agreement": "The slab's 3 methods with dispersion disagree on the sign, and span 0.27 eV, or 193% of r²SCAN+rVV10's value. RPBE, without dispersion, has the opposite sign to r²SCAN+rVV10."}], "notes": ["On a 3×3 mesh of k-points, r²SCAN+rVV10 moves the first molecule's energy by -0.02 eV (9%).", "On a 3×3 mesh of k-points, r²SCAN+rVV10 moves the full layer's mean energy by -0.01 eV (10%)."], "structure": {"about": "The full layer as r²SCAN+rVV10 relaxed it, in Å, without the hydrogens on carbon. The vacuum lies along +z.", "cell_in_the_plane": [[13.08, 0.0], [-6.54, 11.33]], "molecules": ["Si 11.68 0.00 15.36; C 11.01 1.04 13.93; C 13.50 -0.40 15.20; C 10.70 -1.58 15.57; C 10.69 2.75 18.89; Si 10.26 1.20 17.93; C 8.65 1.43 17.00; C 10.04 -0.23 19.11; N 11.56 0.93 16.82; H 12.36 1.52 16.98", "Si 5.05 -1.05 15.37; C 4.44 -0.03 13.90; C 6.78 -1.73 15.12; C 3.76 -2.37 15.70; C 5.22 1.49 19.24; Si 4.16 0.61 17.97; C 2.94 1.83 17.25; C 3.20 -0.76 18.80; N 5.22 -0.04 16.77; H 6.13 0.42 16.78", "Si 0.43 5.67 15.37; C -0.63 6.14 13.88; C 2.19 6.28 15.42; C 0.44 3.80 15.47; C 1.08 8.10 18.59; Si 0.05 6.55 18.39; C -1.53 6.72 19.39; C 1.03 5.08 19.00; N -0.42 6.32 16.74; H -1.42 6.40 16.58", "Si 7.13 5.37 15.40; C 6.59 6.30 13.86; C 8.97 5.01 15.42; C 6.15 3.79 15.59; C 7.70 4.96 19.02; Si 6.46 6.21 18.38; C 6.68 7.85 19.25; C 4.73 5.58 18.71; N 6.74 6.46 16.69; H 6.58 7.41 16.39"], "atoms_of_the_face_that_they_are_bonded_to": "Cu -1.46 5.00 12.15; Cu -1.45 2.48 12.16; Cu 7.23 5.06 12.28; Cu 2.91 -0.02 12.17; Cu 5.10 1.25 12.17; Cu -1.48 10.10 12.27; Cu 9.44 1.24 12.19; Cu 11.60 -0.01 12.25; Cu 0.69 6.25 12.27; Cu 5.07 6.27 12.16; Cu 7.26 7.55 12.15"}, "notes_on_the_results": {"doubts": ["By r²SCAN+rVV10 this form wouldn't be taken up in 100 s at 100 Pa and then stay for a second, between 100 and 300 °C, so the layer may not form.", "At 200 °C, with the inhibitor at 100 Pa and what it gives off at 0.1 Pa, this layer's free energy is about 1.7 eV a cell above that of the clean face, by r²SCAN+rVV10 and a lone molecule's thermal terms. So it would fill only with more of the inhibitor, or less of that gas."]}, "run_times": ["search for a layer's packing with the learned potential PET-MAD and D3(BJ), 5 runs (135 to 243 atoms): 708 to 1,968 s each on 32 vCPUs (AMD EPYC).", "r²SCAN+rVV10 relaxation, with the learned potential PET-MAD choosing the steps, 3 runs (108 to 189 atoms): 111 to 987 s each on 16 vCPUs (AMD EPYC, Intel Xeon).", "r²SCAN+rVV10 single point, with a search for lower electronic states, 8 runs (108 to 243 atoms): 992 to 1,460 s each on 16 vCPUs (AMD EPYC, Intel Xeon).", "anneals by molecular dynamics, and relaxations with a learned potential, and not DFT, 5 runs (135 to 243 atoms): 163 to 187 s each on one shared H100.", "r²SCAN+rVV10 start of a relaxation, with the learned potential PET-MAD choosing the steps, 25 runs (135 to 243 atoms): 166 to 792 s each on 16 vCPUs (AMD EPYC, Intel Xeon).", "r²SCAN+rVV10 relaxation of a molecule in the DFT code, with the learned potential PET-MAD choosing the steps, 2 runs (2 to 28 atoms): 13 to 72 s each on 8 vCPUs (AMD EPYC).", "r²SCAN+rVV10 single point of a molecule in the DFT code, with a search for lower electronic states, 2 runs (2 to 28 atoms): 14 to 61 s each on 8 vCPUs (AMD EPYC).", "search for a layer's weakest molecule with the learned potential PET-MAD and D3(BJ) (216 atoms): 171 s on 16 vCPUs (AMD EPYC).", "rev-vdW-DF2 single point, with a search for lower electronic states, 7 runs (108 to 243 atoms): 425 to 1,245 s each on 16 vCPUs (AMD EPYC, Intel Xeon).", "optB88-vdW single point, with a search for lower electronic states, 7 runs (108 to 243 atoms): 437 to 1,082 s each on 16 vCPUs (AMD EPYC, Intel Xeon).", "RPBE single point, with a search for lower electronic states, 7 runs (108 to 243 atoms): 563 to 826 s each on 16 vCPUs (AMD EPYC).", "rev-vdW-DF2 single point of a molecule in the DFT code, with a search for lower electronic states, 2 runs (2 to 28 atoms): 14 to 50 s each on 8 vCPUs (AMD EPYC).", "optB88-vdW single point of a molecule in the DFT code, with a search for lower electronic states, 2 runs (2 to 28 atoms): 14 to 58 s each on 8 vCPUs (AMD EPYC).", "RPBE single point of a molecule in the DFT code, with a search for lower electronic states, 2 runs (2 to 28 atoms): 7 to 28 s each on 8 vCPUs (AMD EPYC).", "r²SCAN+rVV10 single point, with a search for lower electronic states, 3 runs (108 to 216 atoms): 865 to 2,111 s each on 32 vCPUs (AMD EPYC, Intel Xeon)."]}